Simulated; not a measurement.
{"property": "capture of carriers at a defect's level", "host": "bixbyite In₂O₃", "formula": "In2O3", "space_group": "Ia-3", "defect": "Hf on a site of In next to N on a site of O", "symbol": "Hf_In–N_O", "level": "(+2/+1)", "lies_on": "site 2 of In's 2 kinds (6 O at a mean 2.19 Å in the crystal)", "method": "Every value is calculated by DFT, and not measured, in our plane-wave PAW DFT code. Each is under its method's name: the screened hybrid HSE06; DD-r²SCAN, which is r²SCAN with a share of 1/ε∞ = 0.232 of unscreened exact exchange; the middle-range hybrid HISS; or plain r²SCAN, whose gap is too narrow. The cell has 160 sites, on r²SCAN's lattice, with one mean-value k-point and smooth cutoffs centred on 510 eV (HSE06 and HISS) and 540 eV (DD-r²SCAN and r²SCAN). Each charge's start came from a search of many sites, shapes and spins in r²SCAN and HSE06, on an earlier build. HSE06 relaxed those starts. To find two states that a downhill path joins, one charge's structure is then given the other charge and relaxed. Each method relaxed both states at those spins, and followed each along the line through the minima, with closed shells kept unpolarised. Lower electronic states were searched for at both minima's structures, and not at the other points. The points take a looser SCF tolerance than the default, which moved a test's energy by under 0.2 meV. Where the carrier leaves its orbital on the defect, the difference of the two curves is extended as a straight line. Levels have Kumagai and Oba's correction (Phys. Rev. B 89, 195205), and count from that method's own band edges. The ions beyond the cell are added, as a second vibration that a point charge displaces, to the relaxation energies, Huang–Rhys factors, light, barriers and cross-sections. Cross-sections follow Alkauskas, Yan and Van de Walle (Phys. Rev. B 90, 075202), on each method's anharmonic curves. All take HSE06's electron–phonon coupling with the bands within 26 meV of the edge, uncorrected for the cell's charge, and a point charge's Sommerfeld factor at HSE06's harmonic mean mass. That analysis is by our own code. There is no spin–orbit coupling, dispersion term, vibrational entropy or narrowing of the gap by vibrations.", "lab_check": {"result": "This kind missed most of the marks that were set before it was compared with measurements. Only its levels passed. The figures are HSE06's, mostly for Si, Ge and GaN, and no gate oxide or silicon nitride was checked.", "levels": "Passed in HSE06 and DD-r²SCAN, and missed in the other two. 55 of 57 were found, and missed by 0.13 eV on average (10% of the gap), and by up to 0.67. DD-r²SCAN's missed by 0.13, HISS's by 0.18 and r²SCAN's by 0.28. Differences within a host missed by 0.14 eV, which is 90% of their mean size, though those over 0.2 eV had the right sign in 93% of pairs. The only three in oxides (Ga₂O₃ and ZnO) were all about 0.4 eV too shallow (34 to 71% of their depth). HSE06's gaps of GaN and AlN are 8% too narrow, and the other hybrids' 5 to 16% too wide. Oxides' gaps may be further off.", "relaxation_energies": "Missed. 20 were too large by 0.17 eV on average (53% of the measured mean), as an offset and not a factor, and the other hybrids' were larger still. In GaN about 0.07 eV of that comes from how the measured ones are defined. Changes within a host were good to 28%, and those over 0.1 eV had the right sign in 96% of pairs. Ten phonon energies were 37% too low, largely as they leave out the ions beyond the cell.", "light": "Missed. All 16 energies were too low, by 0.45 eV on average (17%; DD-r²SCAN's missed by 12% and HISS's by 11%) and by up to 1.3 in ZnO, though changes over 0.2 eV within a host all had the right sign. Ten widths in GaN were within 11% on average, but their order was unreliable.", "cross_sections": "Missed badly. 30 of 44 got a value. The 16 that release under three times their relaxation energy were off by a median factor of 10, and by up to 10⁵. The other 14 were off by a median factor of about 6,000, and by up to 10¹⁰ or more, nearly all too low, as were all 7 at attractive centres.", "barriers": "Missed. The cross-sections' own had a value for only 11, which missed by 0.02 eV on average, or as much as their size. Of the 16 classical barriers on the curves, 8 were under 0.1 eV, and the rest were 0.12 to 2.3 eV. So a high barrier or a small cross-section here doesn't show that the real capture is slow."}, "known_error": "A random sample, of 69 levels of 25 defects, was repeated in HSE06 in a cell about twice as large, at one k-point. In gaps over 2 eV the levels moved by 0.3% of the gap on average, the relaxation energies by 1.5% of their mean and the barriers by 5% of theirs. In narrower gaps those were 1.3%, 7% and 27%, the last mostly in a few cases. Cross-sections typically moved under twofold, but at worst by over 10⁵ (in Ge). By the later, fuller set of those repeats, about one in nine distances between the minima, and one in seven Huang–Rhys factors, moved by 10% or more. Searching 26 crossings in all coordinates changed their barriers by about 20% of their mean, and lowered 5 by over 0.1 eV. In a small cell, VASP's HSE06 repeated 172 sums of the two relaxation energies to 0.3% of their mean in the wider gaps, and to 0.5% in the narrower. In one more it ended in another electronic state, and was 55% higher. A barrier that rests on an extended curve is rough. Searching 61 defects again, with three times the random moves, found a lower state at 7 of their 183 stable charges (4%).", "definitions": "Q is the mass-weighted distance along the straight line from the higher charge's minimum (x = 0) to the lower's (x = 1). A charge's relaxation energy is its energy at the other's structure above its own minimum. Its phonon energy is from the cell's curvature along Q about that minimum, and its Huang–Rhys factor counts the phonons in its relaxation. A barrier on the curves is the least classical energy at which the two states meet, with the carrier at its band's edge. Tunnelling or a crossing off the line can make a real activation energy far lower, and a repulsive centre's field adds to it. Marcus's is (released − λ)²/4λ, for the mean relaxation energy λ, where the two are within twofold. A capture is inverted if it releases more than the final charge's relaxation energy. Light's energies are vertical ones, between the level and that band's edge. They're given where they lie in the gap and both charges keep the carrier on the defect, and don't show that it glows. A width is at half height, for a Gaussian. It takes one vibration along the line for all those in the cell, and so is narrower than they would give wherever soft and stiff ones both take part. A cross-section is for direct capture by many phonons alone, into one final structure, and is the coefficient over √(3kT/m), with the density-of-states mass. It leaves out capture through excited or hydrogen-like states, other vibrations, Auger capture and light, so a real one can be far larger. The carrier is taken to be in its band, though many oxides trap holes by themselves. A host's atom between the sites, with an empty site beside it, has sometimes just swung aside by about 1 Å, with its bonds whole. A small v is a vacancy.", "notes_with_values_in_HSE06_unless_they_name_another_method": ["In this host HSE06 traps a hole with no defect, about 0.12 eV from its band's edge. So a defect binds one only by as much as its level is deeper than that.", "Some of these results are doubtful; see the notes after them."], "band_gap_eV": {"HSE06": 2.6, "DD-r²SCAN": 3.52, "HISS": 3.55, "r²SCAN": 1.67}, "level_above_valence_band_eV": {"HSE06": 1.12, "DD-r²SCAN": 1.32, "HISS": 1.5, "r²SCAN": 0.18}, "distance_between_the_minima_u½Å": {"HSE06": 5.72, "DD-r²SCAN": 5.67, "HISS": 5.81, "r²SCAN": 5.53}, "longest_move_of_an_atom_Å": {"HSE06": 0.83, "DD-r²SCAN": 0.83, "HISS": 0.85, "r²SCAN": 0.8}, "part_of_each_relaxation_energy_from_ions_beyond_the_cell_eV": 0.22, "states": [{"charge": 2, "net_spin_μB": 0, "structure_in_HSE06": "One N lies 0.74 Å from a 4-fold site of O, with 1 O at 1.55 Å, 2 In at 2.14 to 2.29 Å and 1 Hf at 2.24 Å. One Hf lies on a 6-fold site of In, with 5 O at 2.03 to 2.18 Å and 1 N at 2.24 Å. Those two atoms are 2.24 Å apart. Of the host's other atoms, these have drawn apart: In–O from 2.23 to 3.16 Å.", "relaxation_is_a_rough_one_from_an_extended_curve_in": "r²SCAN", "relaxation_energy_eV": {"HSE06": 1.94, "DD-r²SCAN": 1.99, "HISS": 2.31, "r²SCAN": 1.17}, "phonon_energy_meV": {"HSE06": 61, "DD-r²SCAN": 60, "HISS": 65, "r²SCAN": 54}, "Huang_Rhys_factor": {"HSE06": 31.0, "DD-r²SCAN": 33.0, "HISS": 35.0, "r²SCAN": 21.0}}, {"charge": 1, "net_spin_μB": 1, "structure_in_HSE06": "One N lies on a 4-fold site of O, with 1 Hf at 2.16 Å, 3 In at 2.16 to 2.49 Å and 2 O at 2.73 to 2.77 Å. One Hf lies on a 6-fold site of In, with 5 O at 2.05 to 2.19 Å and 1 N at 2.16 Å. Those two atoms are 2.16 Å apart.", "relaxation_is_a_rough_one_from_an_extended_curve_in": "HSE06, DD-r²SCAN, HISS and r²SCAN", "relaxation_energy_eV": {"HSE06": 3.53, "DD-r²SCAN": 3.93, "HISS": 4.29, "r²SCAN": 3.08}, "phonon_energy_meV": {"HSE06": 36, "DD-r²SCAN": 38, "HISS": 38, "r²SCAN": 35}, "Huang_Rhys_factor": {"HSE06": 95.0, "DD-r²SCAN": 100.0, "HISS": 110.0, "r²SCAN": 85.0}}], "electron_capture": {"reaction": "Hf_In–N_O(+2) + e⁻ → Hf_In–N_O(+1)", "centre": "attractive", "energy_released_eV": {"HSE06": 1.49, "DD-r²SCAN": 2.2, "HISS": 2.04, "r²SCAN": 1.49}, "barrier_rests_on_an_extended_curve_in": "HSE06, DD-r²SCAN and r²SCAN", "Marcus's_barrier_eV": {"HSE06": 0.14, "DD-r²SCAN": 0.05, "HISS": 0.12}, "no_cross_section": "No usable electron–phonon coupling was obtained."}, "hole_capture": {"reaction": "Hf_In–N_O(+1) + h⁺ → Hf_In–N_O(+2)", "centre": "repulsive", "energy_released_eV": {"HSE06": 1.12, "DD-r²SCAN": 1.32, "HISS": 1.5, "r²SCAN": 0.18}, "Marcus's_barrier_eV": {"HSE06": 0.24, "DD-r²SCAN": 0.23, "HISS": 0.25}, "no_cross_section": "No usable electron–phonon coupling was obtained."}, "agreement_between_methods": {"the_level_lies": {"in the gap's lower half": "HSE06, DD-r²SCAN, HISS and r²SCAN"}, "the_lower_barrier_on_the_curves_is": {"the hole's": "HSE06, DD-r²SCAN and HISS", "the electron's": "r²SCAN"}, "the_electron's_capture_is": {"not inverted": "HSE06, DD-r²SCAN, HISS and r²SCAN"}, "the_hole's_capture_is": {"not inverted": "HSE06, DD-r²SCAN, HISS and r²SCAN"}, "range_of_λ_among_the_hybrids_as_percent_of_its_mean": 19}, "atoms_in_HSE06": {"orbital_that_takes_the_carrier": "By Löwdin's projections at x = 0.43 and one k-point, which can make like atoms differ, it has 51% on N1 (mostly p) and 25% on O1 (mostly p), and 2% on the half of the atoms that is furthest from the defect.", "bonds_and_near_distances_that_change_most_Å_from_+2_to_+1": ["O1–N1 1.554 → 2.846", "In6–O1 3.158 → 2.222", "In3–N1 3.085 → 2.492", "In5–O1 2.349 → 2.195", "In7–O7 2.288 → 2.181", "In4–O1 2.278 → 2.175"], "columns": "atom | place at x = 0, in Å from the defect's middle | move to x = 1, in Å | moments at x = 0 and 1, in μB | Bader charges likewise", "nearest_atoms": ["N1 | 0.14 0.56 0.96 | 0.40 0.15 -0.37 | 0.00 0.71 | -1.00 -1.24", "Hf1 | -0.14 -0.56 -0.96 | 0.04 -0.01 -0.06 | 0.00 0.02 | 2.73 2.71", "O1 | -0.98 0.47 2.03 | -0.55 0.35 0.50 | 0.00 0.03 | -0.94 -1.30", "O2 | -1.62 -1.54 0.02 | 0.04 0.10 0.06 | 0.00 0.01 | -1.34 -1.35", "O3 | -1.58 0.39 -2.07 | 0.01 0.00 -0.01 | 0.00 0.00 | -1.35 -1.35", "O4 | 0.64 -1.79 -2.48 | 0.02 -0.01 -0.04 | 0.00 0.00 | -1.35 -1.35", "In1 | -0.36 2.57 1.51 | -0.07 -0.17 0.05 | 0.00 0.01 | 1.93 1.93", "O5 | 1.09 0.89 -1.95 | 0.04 -0.01 -0.13 | 0.00 0.07 | -1.35 -1.33", "O6 | 1.10 -1.94 0.18 | 0.00 -0.02 -0.02 | 0.00 0.01 | -1.35 -1.35", "In2 | 2.05 -0.50 1.62 | 0.08 0.00 -0.06 | 0.00 0.02 | 1.93 1.94", "In3 | 2.23 2.13 -0.69 | -0.03 -0.04 0.02 | 0.00 0.04 | 1.94 1.95", "In4 | -2.94 -0.57 1.50 | -0.02 0.06 0.07 | 0.00 0.00 | 1.98 1.98", "In5 | -0.68 -0.60 4.10 | -0.07 0.09 -0.01 | 0.00 0.00 | 1.97 1.97", "In6 | -3.02 2.10 3.80 | 0.08 -0.07 -0.05 | 0.00 0.00 | 1.94 1.97", "O7 | -1.93 0.88 5.11 | -0.04 0.03 0.18 | 0.00 0.00 | -1.30 -1.31", "In7 | -2.95 -0.52 6.61 | 0.01 0.01 0.03 | 0.00 0.00 | 1.98 1.98"]}, "curves_in_HSE06": {"columns": "x | Q in u½Å | the cell's energy in eV above its own minimum, of Hf_In–N_O(+2) | of Hf_In–N_O(+1). Brackets mark a point that the curve leaves out, as one charge's electrons are changing their state there or before it, and a dash one that wasn't obtained.", "points": ["-0.32 | -1.81 | 2.675 | (4.377)", "-0.25 | -1.45 | 1.457 | (3.156)", "-0.18 | -1.05 | 0.627 | (2.326)", "-0.14 | -0.78 | 0.310 | (2.009)", "0.00 | 0.00 | 0.000 | (1.699)", "0.14 | 0.82 | 0.182 | (1.872)", "0.29 | 1.64 | 0.543 | 1.750", "0.43 | 2.45 | 0.920 | 1.135", "0.57 | 3.27 | 1.237 | 0.667", "0.71 | 4.09 | 1.466 | 0.319", "0.86 | 4.91 | 1.610 | 0.088", "1.00 | 5.72 | 1.713 | 0.000", "1.19 | 6.78 | 1.992 | 0.200", "1.31 | 7.50 | 2.443 | 0.653", "1.43 | 8.18 | 3.234 | 1.464", "1.54 | 8.80 | 4.422 | 2.677"]}, "host_crystal": {"primitive_cell_Å": ["5.0785 5.0785 5.0785", "5.0785 -5.0785 -5.0785", "-5.0785 5.0785 -5.0785"], "supercell_matrix": [[-1, 1, 0], [-1, -1, -2], [-1, -2, -1]], "nearest_image_Å": 14.4, "means_over_directions_in_r²SCAN": {"optical_permittivity": 4.31, "static_permittivity": 10.5, "mean_longitudinal_optical_phonon_meV": 70}, "masses_of_one_band_and_valley_in_HSE06": {"electron": {"density_of_states": 0.22, "harmonic_mean": 0.22}, "hole": {"density_of_states": 5.0, "harmonic_mean": 4.4}}}, "notes_on_the_results": {"notes_with_values_in_HSE06_unless_they_name_another_method": ["This Hf_In–N_O(+2) lies 0.30 eV above the lowest that was found at that charge, and so is metastable. The level between the two charges' lowest states is at 1.42 eV from the valence band's edge.", "At the other charge's structure Hf_In–N_O(+2) has a lower electronic state than the one whose values are given: by 0.65 eV in HSE06 (net spin 2 μB), 0.88 eV in DD-r²SCAN (net spin 2 μB) and 0.87 eV in HISS (net spin 2 μB).", "In the search for starts this pair at +2 and +1 lay above its separated parts at every Fermi level, so there it isn't bound, and would last only while they can't move.", "In HSE06, DD-r²SCAN, HISS and r²SCAN an atom moves by over 0.6 Å, so one straight vibration describes the change only roughly."]}, "run_times": ["HSE06 relaxation and search for lower electronic states in our DFT code, 4 runs (160 atoms): 25 to 32 s each on one H100.", "HSE06 in our DFT code: both charges' relaxations, the points of both curves, and the searches for lower electronic states (160 atoms): 328 s on one H100.", "HSE06 relaxation of the perfect supercell, and band edges in the primitive cell, in our DFT code (160 atoms): 18 s on one H200.", "DD-r²SCAN in our DFT code: both charges' relaxations, the points of both curves, and the searches for lower electronic states (160 atoms): 550 s on one H100.", "DD-r²SCAN relaxation of the perfect supercell, and band edges in the primitive cell, in our DFT code (160 atoms): 17 s on one H100.", "HISS in our DFT code: both charges' relaxations, the points of both curves, and the searches for lower electronic states (160 atoms): 468 s on one H100.", "HISS relaxation of the perfect supercell, and band edges in the primitive cell, in our DFT code (160 atoms): 38 s on one H200.", "r²SCAN in our DFT code: both charges' relaxations, the points of both curves, and the searches for lower electronic states (160 atoms): 1,485 s on 32 vCPUs (AMD EPYC 9755).", "r²SCAN relaxation of the perfect supercell, and band edges in the primitive cell, in our DFT code (160 atoms): 28 s on 32 vCPUs (AMD EPYC)."]}